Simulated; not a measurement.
{"formula": "MnRh5S8", "space_group": "F-43m", "property": "effective masses", "method": {"name": "r²SCAN without spin–orbit coupling or phonons, as the bare bands' conductivity masses, averaged over each edge's carriers at 300 K", "program": "The DFT code and BoltzTraP2 26.3.1", "known_error": "We have no test on magnets, whose masses depend strongly on the functional."}, "notes": ["The distance to the next band is the least at one k-point, among the states within 0.1 eV of the edge.", "A density-of-states mass is that of one band with both spins which would hold as many carriers.", "The moments are held in their order, which a real crystal may have lost at 300 K. Another order, even of nearly the same energy, can halve or double a heavy mass.", "The remaining notes are on the crystal's structure and ground state.", "r²SCAN can choose the wrong magnetic order, or give one to a crystal that really has none."], "caution": "Some of these results are doubtful; see the notes after them.", "values": {"electron_mass_mₑ": 1.7, "electron_density_of_states_mass_mₑ": 1.9, "effective_density_of_conduction_states_at_300_K_per_cm3": 6.5e+19, "conduction_bottom_at": "X", "distance_to_the_next_conduction_band_of_its_spin_eV": 0.07, "distance_to_the_conduction_bottom_of_the_other_spin_eV": 0.47, "hole_mass_mₑ": 1.3, "hole_density_of_states_mass_mₑ": 2.7, "effective_density_of_valence_states_at_300_K_per_cm3": 1.1e+20, "valence_top_at": "W", "distance_to_the_next_valence_band_of_its_spin_eV": 0.0, "distance_to_the_valence_top_of_the_other_spin_eV": 0.03}, "structure": {"cell": {"a": 9.928}, "sites": [["Mn", "4a", 0, 0, 0], ["Rh", "4c", 0.25, 0.25, 0.25], ["Rh", "16e", 0.6245, 0.6245, 0.6245], ["S", "16e", 0.3861, 0.3861, 0.3861], ["S", "16e", 0.8634, 0.8634, 0.8634]], "relaxed_in": "r²SCAN", "starting_structure": "a calculated one from the Alexandria database"}, "ground_state": {"method": "r²SCAN", "program": "dft", "energy_above_hull_meV_per_atom": 53, "magnetic_order": "ferrimagnetic"}, "notes_on_the_results": {"notes": ["The gap of these bands, 0.26 eV, is well under HSE06's, 0.95, but HSE06 can overstate the gaps of such compounds, so either may be the nearer.", "The real crystal may be a metal, without these band edges.", "The remaining notes are on the crystal's structure and ground state.", "Calculated moments can open a gap as narrow as this crystal's in one that is really a metal, as r²SCAN's do in TaSe₂, though a real gap may also be wider.", "The ground state leaves out spin–orbit coupling, which is strong on Rh, and can change or remove the moments, and with them the order and any gap."]}, "run_times": {"this_property": ["r²SCAN single point with band energies, 6 runs (14 atoms, 6×6×6 k-mesh, spin-polarised): from 11 s (bands at 16 k-points) to 1.7 min (bands at 320 k-points) on 16 vCPUs (AMD EPYC), summing to 4.3 min.", "BoltzTraP2, band interpolation and Boltzmann transport (14 atoms, 10 bands, 423 irreducible k-points): 13 s on 4 vCPUs (AMD EPYC).", "Together these used 69 vCPU-minutes."]}}